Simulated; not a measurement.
{"material": "amorphous Ge₂₇Te₇₃", "nominal_atomic_percent": {"Ge": 27.0, "Te": 73.0}, "how_its_cells_were_made": "A learned potential (a NEP) cooled 6 melts of about 100 atoms (starting temperature 1200 K) at 0.7 to 2.1 K/ps, under 0.3 GPa, and another, PET-MAD, annealed them. VASP, in r²SCAN+rVV10 without spin, then relaxed each glass's atoms and volume at 0 K. The melts were cooled under a load, which was chosen to bring six trial glasses near their measured densities. So fast a quench leaves more disorder than a real glass has, and the composition may really crystallise or unmix.", "cell": "Number 4 of 6. One cell's values scatter about the glass's.", "atoms_in_the_cell": {"Ge": 27, "Te": 73}, "structure": {"method": "A learned potential's quench, last relaxed in r²SCAN+rVV10 by our DFT code.", "cubic_cell_side_angstrom": 15.067, "positions_angstrom": {"Ge": [[12.46, 10.8, 11.98], [14.11, 3.49, 7.79], [10.29, 10.65, 4.39], [6.83, 7.93, 11.24], [9.8, 0.62, 10.68], [11.96, 10.88, 8.25], [3.26, 0.17, 3.07], [3.16, 6.47, 10.08], [14.94, 0.5, 4.85], [7.67, 8.49, 2.49], [14.41, 7.74, 13.64], [6.58, 3.06, 4.23], [11.35, 14.94, 4.52], [13.52, 11.77, 0.46], [10.61, 3.96, 7.27], [10.54, 13.65, 14.15], [3.55, 9.23, 12.5], [14.64, 6.83, 2.39], [0.01, 7.18, 6.28], [8.72, 12.65, 7.03], [4.4, 2.83, 0.04], [14.47, 0.36, 2.28], [4.52, 3.1, 10.97], [4.83, 11.34, 11.75], [0.31, 4.45, 14.73], [2.79, 0.94, 8.15], [11.41, 2.31, 14.01]], "Te": [[7.59, 4.75, 1.17], [9.43, 2.61, 12.4], [0.64, 1.79, 9.62], [8.52, 5.59, 4.52], [9.2, 13.42, 4.56], [1.82, 2.78, 2.75], [4.21, 10.07, 8.58], [6.6, 13.79, 7.99], [6.86, 10.96, 2.26], [2.46, 12.68, 11.96], [7.73, 2.18, 9.07], [7.59, 9.94, 12.7], [5.02, 0.49, 0.94], [10.39, 2.18, 3.66], [13.6, 2.02, 12.57], [0.29, 5.88, 8.51], [6.07, 7.61, 4.39], [3.22, 9.69, 0.02], [4.29, 12.15, 14.35], [12.69, 10.6, 5.79], [14.02, 4.79, 12.53], [8.96, 2.03, 6.47], [1.25, 11.84, 3.7], [3.61, 3.52, 7.11], [10.32, 9.03, 9.07], [12.5, 7.77, 0.62], [10.05, 7.84, 3.46], [8.98, 11.42, 10.68], [14.06, 10.83, 9.71], [4.94, 4.44, 2.12], [7.64, 13.93, 11.43], [7.88, 1.51, 2.44], [12.33, 8.17, 11.07], [11.87, 3.37, 9.45], [13.83, 3.88, 1.79], [4.62, 10.02, 3.77], [1.69, 13.79, 5.64], [12.54, 7.31, 5.68], [8.64, 10.09, 6.47], [11.79, 14.24, 11.93], [5.16, 12.1, 6.21], [11.46, 4.53, 0.37], [1.7, 6.43, 4.43], [5.83, 4.31, 8.9], [10.72, 13.18, 8.61], [1.41, 6.8, 0.29], [7.95, 13.99, 14.16], [4.9, 1.29, 5.38], [2.25, 4.27, 11.39], [12.86, 0.62, 6.51], [10.4, 7.07, 12.8], [1.46, 8.29, 11.19], [3.24, 8.31, 6.35], [1.0, 2.86, 5.49], [1.87, 2.28, 14.64], [12.49, 4.45, 5.44], [8.62, 6.01, 11.02], [8.92, 5.97, 7.24], [13.73, 9.73, 2.24], [4.31, 0.64, 10.34], [1.33, 13.63, 1.54], [5.63, 13.84, 3.95], [11.4, 0.41, 0.72], [6.38, 8.38, 8.74], [10.9, 11.24, 15.0], [14.73, 14.19, 9.46], [6.05, 3.18, 13.11], [0.8, 9.69, 6.47], [7.42, 7.33, 0.17], [2.11, 13.01, 9.09], [12.79, 13.4, 3.04], [14.76, 10.43, 13.47], [4.77, 6.86, 12.42]]}}, "density": {"method": "The volume that VASP's r²SCAN+rVV10 gave after the learned potential's quench.", "known_error": "It was about 4% under the measured density in 32 chalcogenide glasses and films.", "g_per_cm3": 5.47}, "thermal_conductivity": {"method": "Calculated by the harmonic theory of Allen and Feldman, in r²SCAN+rVV10 without spin, by our plane-wave PAW DFT code. That relaxed the cell's atoms again at its volume, to 0.003 eV/Å, and found its force constants by perturbation theory, at 300 eV and Γ. They were interpolated to 4×4×4 wavevectors. The long-ranged forces of the Born charges are left out in this cell, where the filled and empty levels at that k-point, which may be a defect's, lie within 0.5 eV, and the levels there are smeared by 0.05 eV. A mode's diffusivity sums its couplings to the others by the heat flux, and we gave that sum's delta function a Gaussian's standard deviation of 0.28 meV, which is four spacings of the lower half of the modes. The modes have Bose–Einstein statistics, and the structure is frozen at every temperature. Anharmonicity, the long free paths of sound waves, any electrons' heat and a film's interfaces are left out.", "known_error": "It usually reads low, and it failed its check on changes. For about 35 chalcogenide glasses and films at room temperature, it gave a median of about 0.75 of the measured value, and 0.6 to 1.15 for eight in ten. Most bulk selenides read about 0.7, as did Ge₂Sb₂Te₅, the best-measured film, while one laboratory's films and two Te-rich glasses mostly read high. It followed the changes among bulk Ge–Ga–Se glasses, but among like tellurides it did worse than assuming none. Other temperatures are unchecked, and many such glasses soften or crystallise below 600 K.", "at_300_k_w_per_m_k": 0.14, "along_x_y_and_z_at_300_k_w_per_m_k": [0.149, 0.138, 0.133], "by_temperature_w_per_m_k": {"100 K": 0.133, "150 K": 0.137, "200 K": 0.139, "250 K": 0.14, "300 K": 0.14, "400 K": 0.141, "500 K": 0.141, "600 K": 0.141}}, "notes_on_the_results": {"remarks": ["1 of the 6 melts showed Bragg peaks at first, and ended amorphous only when cooled again, faster."]}, "run_times": ["r²SCAN+rVV10 relaxation, perturbation theory and Allen–Feldman sums in our DFT code (100 atoms): 3,121 s on 16 vCPUs (AMD EPYC)."]}